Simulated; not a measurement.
{"formula": "CuSnP2", "space_group": "I-42d", "property": "Bader charges", "method": {"name": "r²SCAN, with Bader's analysis of the density", "program": "our DFT code", "known_error": "In our tests on over 100 crystals, our DFT code's and VASP's mean charges of an element differed by 0.01 e in the median, and by about 0.3 e at most, in perchlorates, where our DFT code's match a calculation with all the electrons."}, "notes": ["A Bader charge is not an oxidation state: in a salt it's usually smaller, and in an alloy it also counts how the atoms share the space.", "Our own script averages the atoms' charges, and gives any maximum of the density on a bond between two like atoms of a non-metal or metalloid to those atoms.", "Electrons between the atoms, as in an electride, count as an atom's unless the density has a maximum there.", "The values leave out spin–orbit coupling.", "The remaining notes are on the crystal's structure and ground state.", "r²SCAN puts grey tin, the reference for Sn, about 0.1 eV per atom too far below white tin, the metal (against the real difference in Mehl et al., arXiv:2010.07168). So a metal's formation energy can be about 0.1 eV too high for each Sn atom, as our fit to measured intermetallics also finds, with a wide scatter. That changes its energy above the hull only where elemental Sn is a competing phase."], "structure": {"cell": {"a": 5.498, "c": 11.142}, "sites": [["Cu", "4a", 0, 0, 0], ["Sn", "4b", 0, 0, 0.5], ["P", "8d", 0.2068, 0.25, 0.125]], "relaxed_in": "r²SCAN", "starting_structure": "a calculated one from the Alexandria database"}, "values": {"mean_charges_e": {"Cu": 0.3, "Sn": 0.96, "P": -0.63}, "mean_basin_volumes_Å3": {"Cu": 14.3, "Sn": 21.9, "P": 24.0}}, "ground_state": {"method": "r²SCAN", "program": "our DFT code", "energy_above_hull_meV_per_atom": 85, "magnetic_order": "none"}, "run_times": {"this_property": ["Our DFT code, r²SCAN single point with Bader charges (8 atoms, 600 k-points): 20 s on 4 vCPUs (AMD EPYC)."]}}